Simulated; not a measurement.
{"what": "The passage of one Ta atom through monolayer 1T-HfSe₂ with one Se vacancy in the upper face.", "series": ["Metals through monolayer 1T-HfSe₂ with one Se vacancy in the upper face (the metal changes)", "Ta through openings in monolayer 1T-HfSe₂ (the opening changes)", "Ta through sheets with one chalcogen vacancy in the upper face (the sheet changes)"], "method": "Plane-wave PAW DFT in our DFT code, with a smooth cutoff about 450 eV, Gaussian smearing of 0.01 eV, a dipole correction and a search for lower electronic states at each minimum and top. Structures, and every value that names no other method, are from r²SCAN+rVV10 on Γ alone, at its own lattice constant. The values of HSE06+rVV10, rev-vdW-DF2, RPBE are single points at those structures, and not their own minima or saddles. HSE06's rVV10 has our DFT code's own fitted damping. RPBE has no dispersion. Each value under energies includes the change that r²SCAN+rVV10 gave on a Γ-centred 3×3 k-mesh. The periodic cell is neutral, with one guest, and the sheet free-standing, with no substrate, metal film or field. Energies are static, with no zero-point or thermal terms, and with collinear spin and no spin–orbit coupling.", "search": "The learned potential PET-MAD-S 1.6 proposed the structures: it dropped the atom on up to ten spots of each face (or of one, where they're alike) and put it at 16 random places in the sheet, all within 2.8 Å of the defect's middle, and relaxed 14 ways through, of which 1 had its minima relaxed in DFT. The minima and tops given here were then relaxed in r²SCAN+rVV10, with every atom free and the cell fixed, the tops by a climbing elastic band. The atom was also dropped into the widest channel in r²SCAN+rVV10 itself. The path is the lowest over all those hops, which may be joined through copies by symmetry. Hops that looked far lower than the highest weren't climbed. No path was tried on which the atom stays behind in place of one of the sheet's, so a lower route may exist.", "lab_check": "The barriers are unchecked, as we found no measured one for a metal's passage through a known opening. Against related measurements, mostly on supported sheets or bulk crystals, r²SCAN+rVV10 missed two of our marks. Taking a top under the free atom's energy plus 0.3 eV as passable, it gave 4 of 5 reported outcomes (3 of them inferred with DFT's help), but not the only one that was blocked, Au at bilayer silica. For K on graphene it gave a binding 46% (0.46 eV) stronger, and a height just over 7% lower, than those on graphite, against marks of 25% and 7%. It met our marks on 6 bond lengths in graphene's holes (1.2% off on average; 4 are EXAFS fits of N-doped carbon powders) and on adatoms' sites and magnetism (5 of 6 right, but not Co's site).", "known_errors": "The search can miss a lower path or minimum. A second one, with other random starts and twice the effort, moved 5 of 58 random cases' barriers by over 0.1 eV: one down by 0.4 eV (53%), and four up by 8 to 14%. Another learned potential led DFT to a barrier over 0.1 eV lower in 2 of 27 (by 4 to 5%), and to such a deeper minimum in 1 of 28 (by 7% of its binding). Cells about twice as large moved 10 barriers by 0.05 eV on average (1.5% of their mean, but 45% of the smallest), and their binding energies by up to 7%, though the cases that depend most on the k-mesh weren't among them. In 4 cases VASP, on the same structures, differed by up to 0.02 eV in the barrier (at most 8%) and up to 0.13 eV in the binding energy (29% of that one).", "definitions": "A minimum counts if the guest has pulled none of the sheet's atoms from its place and lies within 3.6 Å of the defect's axis, or else only where no other was found. A landing is the lowest such one that an atom dropped from that side relaxed into, which can lie within the sheet, or at which the proposed paths stopped at over 2.1 Å from the middle on that side, if the way from there has the same top. A barrier is the path's top over that landing, so it leaves out the energy to get away again afterwards. The binding energy is the free atom's and the empty sheet's, less that of the deepest minimum that counts, which needn't lie on the path. A height is over the sheet's middle plane, as that lies about the atom. The solid metal is bcc Ta.", "doubts": ["Some of these results are doubtful; see the notes after them."], "empty_sheet": {"cell": "Hf16Se31", "unstrained_lattice_constant_A": 3.755, "faces_are_alike": false, "widest_straight_channel_radius_to_the_nuclei_A": 2.09, "cell_moment_muB": {"r²SCAN+rVV10": 0.0, "HSE06+rVV10": 0.0, "rev-vdW-DF2": 0.0, "RPBE": 0.0}, "highest_filled_and_lowest_empty_level_from_the_upper_vacuum_eV": {"r²SCAN+rVV10": [-4.99, -4.84], "HSE06+rVV10": [-5.04, -4.71]}, "about": "This is the lowest form that was found from starts near the plain cut. One whose atoms have hopped to other sites could be lower.", "largest_move_as_the_opening_relaxed_A": 0.43}, "free_atom_moment_muB": {"r²SCAN+rVV10": 3.0, "HSE06+rVV10": 3.0, "rev-vdW-DF2": 3.0, "RPBE": 3.0}, "energies": {"barrier_from_above_eV": {"r²SCAN+rVV10": 1.6, "HSE06+rVV10": 1.67, "rev-vdW-DF2": 1.23, "RPBE": 1.35}, "barrier_from_below_eV": {"r²SCAN+rVV10": 1.94, "HSE06+rVV10": 2.07, "rev-vdW-DF2": 1.62, "RPBE": 1.7}, "binding_energy_eV": {"r²SCAN+rVV10": 5.49, "HSE06+rVV10": 5.57, "rev-vdW-DF2": 5.56, "RPBE": 4.8}, "top_over_the_free_atom_eV": {"r²SCAN+rVV10": -3.55, "HSE06+rVV10": -3.5, "rev-vdW-DF2": -3.95, "RPBE": -3.1}, "deepest_minimum_over_the_solid_metal_eV": {"r²SCAN+rVV10": 2.82}, "top_over_the_solid_metal_eV": {"r²SCAN+rVV10": 4.76}, "deepest_minimum_over_an_adatom_on_the_perfect_sheet_eV": {"r²SCAN+rVV10": -0.69, "HSE06+rVV10": -0.8, "rev-vdW-DF2": -0.37, "RPBE": -0.41}, "top_over_an_adatom_on_the_perfect_sheet_eV": {"r²SCAN+rVV10": 1.25, "HSE06+rVV10": 1.26, "rev-vdW-DF2": 1.25, "RPBE": 1.29}}, "agreement": {"barrier_from_above": "The 4 functionals span 0.44 eV (27% of r²SCAN+rVV10's value), and agree on the sign.", "binding_energy": "The 4 functionals span 0.77 eV (14% of r²SCAN+rVV10's value), and agree on the sign.", "top_over_the_free_atom": "The 4 functionals span 0.85 eV (24% of r²SCAN+rVV10's value), and agree on the sign."}, "rates": {"about": "log₁₀ of the passages a second of an atom at the upper landing, by Arrhenius's law with an assumed, and not calculated, attempt frequency of 10¹³ per second. It leaves out getting away on the far side, and the atom's leaving by easier ways.", "at_100_C": {"r²SCAN+rVV10": -8.6, "HSE06+rVV10": -9.6, "rev-vdW-DF2": -3.6, "RPBE": -5.2, "spread_in_decades": 5.9}, "at_400_C": {"r²SCAN+rVV10": 1.0, "HSE06+rVV10": 0.5, "rev-vdW-DF2": 3.8, "RPBE": 2.9, "spread_in_decades": 3.3}}, "landing_from_above": {"height_A": 2.09, "nearest_neighbours_A": {"Se": [2.54, 2.54], "Hf": [2.81, 2.81, 3.37]}, "guest_hirshfeld_moment_muB": 0.58, "guest_bader_charge_e": 0.3, "largest_move_of_a_sheet_atom_A": 0.6, "cell_moment_muB": {"r²SCAN+rVV10": 1.0, "HSE06+rVV10": 1.0, "rev-vdW-DF2": 1.0, "RPBE": 1.0}, "highest_filled_and_lowest_empty_level_from_the_upper_vacuum_eV": {"r²SCAN+rVV10": [-5.14, -4.68], "HSE06+rVV10": [-5.31, -4.56]}}, "landing_from_below": {"height_A": -1.95, "nearest_neighbours_A": {"Se": [2.45, 2.46, 2.46], "Hf": [2.93, 2.93, 2.93]}, "guest_hirshfeld_moment_muB": 0.07, "guest_bader_charge_e": 0.6, "largest_move_of_a_sheet_atom_A": 0.42, "cell_moment_muB": {"r²SCAN+rVV10": 1.0, "HSE06+rVV10": 1.0, "rev-vdW-DF2": 1.0, "RPBE": 1.0}, "about_the_moments": "On the finer k-mesh r²SCAN+rVV10 gives the cell 0.68 μB, so these moments, and the splitting of any levels, come partly from the coarser one.", "highest_filled_and_lowest_empty_level_from_the_upper_vacuum_eV": {"r²SCAN+rVV10": [-5.08, -4.93], "HSE06+rVV10": [-5.13, -4.82]}}, "top_of_the_path": {"height_A": 0.01, "nearest_neighbours_A": {"Se": [2.48, 2.59, 2.73, 3.05], "Hf": [2.74, 2.8, 3.24, 3.5]}, "guest_hirshfeld_moment_muB": 1.01, "guest_bader_charge_e": 0.78, "sheet_bonds_opened": ["Hf–Se from 2.64 to 4.15 Å"], "sheet_bonds_made": ["Hf–Se from 4.37 to 3.14 Å"], "largest_move_of_a_sheet_atom_A": 1.0, "cell_moment_muB": {"r²SCAN+rVV10": 1.0, "HSE06+rVV10": 1.0, "rev-vdW-DF2": 1.0, "RPBE": 1.0}, "about_the_moments": "On the finer k-mesh r²SCAN+rVV10 gives the cell 1.44 μB, so these moments, and the splitting of any levels, come partly from the coarser one.", "highest_filled_and_lowest_empty_level_from_the_upper_vacuum_eV": {"r²SCAN+rVV10": [-4.98, -4.81], "HSE06+rVV10": [-5.03, -4.69]}, "energy_of_bending_the_sheet_alone_eV": 3.12}, "path": {"about": "From above to below, in r²SCAN+rVV10, without the finer mesh. Energies count from the landing from above, and the images' include the smearing's entropy.", "steps": [{"minimum_eV": 0.0, "height_A": 2.09, "nearest_neighbours_A": {"Se": [2.54, 2.54], "Hf": [2.81, 2.81, 3.37]}}, {"hop": "climbed", "top_eV": 0.31, "images_height_A": [2.09, 2.04, 1.76, 1.42, 1.33], "images_eV": [0.0, 0.09, 0.31, 0.09, 0.01], "images_cell_moment_muB": [1.0, 1.0, 1.0, 1.0, 1.0]}, {"minimum_eV": 0.01, "height_A": 1.33, "nearest_neighbours_A": {"Se": [2.58, 2.58, 2.7], "Hf": [2.83, 2.83, 3.08]}}, {"hop": "climbed", "top_eV": 1.27, "images_height_A": [1.33, 1.28, 0.83, 0.57, 0.27, 0.25], "images_eV": [0.01, 0.42, 1.27, 1.14, 0.88, 0.79], "images_cell_moment_muB": [1.0, 1.0, 1.0, 1.0, 1.0, 1.0]}, {"minimum_eV": 0.79, "height_A": 0.25, "nearest_neighbours_A": {"Se": [2.36, 2.55, 2.67, 2.68], "Hf": [2.82, 2.94, 3.03]}}, {"hop": "climbed", "top_eV": 1.34, "images_height_A": [0.25, 0.18, 0.28, 0.01, -0.65, -0.74, -1.31, -1.71, -1.95], "images_eV": [0.79, 1.18, 1.27, 1.34, 0.98, 1.04, 0.95, 0.03, -0.51], "images_cell_moment_muB": [1.0, 1.0, 1.0, 1.0, 1.0, 1.0, 1.0, 1.0, 1.0], "its_dips_relaxed": [{"minimum_eV": 0.96, "height_A": -0.69, "nearest_neighbours_A": {"Se": [2.37, 2.58, 2.64, 2.77], "Hf": [2.81, 2.9, 3.42, 3.63]}}]}, {"minimum_eV": -0.51, "height_A": -1.95, "nearest_neighbours_A": {"Se": [2.45, 2.46, 2.46], "Hf": [2.93, 2.93, 2.93]}}], "crosses_this_far_from_the_axis_A": 0.9}, "structures": {"about": "Cartesian positions in Å, from r²SCAN+rVV10, of the guest and of 24 of the sheet's atoms about its way.", "cell": [[15.019, 0.0, 0.0], [-7.51, 13.007, 0.0], [0.0, 0.0, 17.0]], "empty": ["Hf -2.17 1.26 -0.26", "Se -1.81 -1.05 -1.49", "Se -1.87 3.17 1.50", "Se -3.93 2.27 -1.70", "Hf 1.92 -5.48 0.06", "Hf 0.00 -2.51 -0.26", "Se 1.81 -3.20 1.50", "Se 0.00 -4.53 -1.70", "Hf 2.18 1.26 -0.26", "Se 3.68 0.04 1.50", "Se 1.81 -1.05 -1.49", "Hf 0.00 4.35 0.00", "Se 1.87 3.17 1.50", "Se 0.00 2.10 -1.49", "Hf 3.77 -2.18 0.00", "Se 3.75 -4.35 -1.53", "Se 3.93 2.27 -1.70", "Hf -5.71 1.07 0.06", "Se -3.68 0.04 1.50", "Se -5.64 -1.08 -1.53", "Hf -1.92 -5.48 0.06", "Hf -3.77 -2.18 0.00", "Se -1.81 -3.20 1.50", "Se -3.75 -4.35 -1.53"], "landing_from_above": ["Ta -1.25 -0.72 1.78", "Hf -1.87 0.93 -0.40", "Se -2.00 -1.15 -2.05", "Se -1.81 3.00 1.45", "Se -3.89 2.22 -1.61", "Hf 1.84 -5.39 0.08", "Hf -0.12 -2.08 -0.40", "Se 1.70 -3.07 1.45", "Se -0.02 -4.47 -1.61", "Hf 1.98 1.14 -0.17", "Se 3.63 0.01 1.56", "Se 1.93 -1.04 -1.66", "Hf -0.02 4.32 0.00", "Se 1.83 3.14 1.56", "Se 0.07 2.19 -1.66", "Hf 3.74 -2.17 0.01", "Se 3.74 -4.35 -1.49", "Se 3.84 2.21 -1.52", "Hf -5.60 1.09 0.00", "Se -3.66 0.02 1.54", "Se -5.68 -1.07 -1.54", "Hf -1.85 -5.39 0.00", "Hf -3.65 -2.11 -0.14", "Se -1.81 -3.18 1.53", "Se -3.77 -4.39 -1.54"], "landing_from_below": ["Ta 0.00 0.00 -2.10", "Hf -1.98 1.14 -0.26", "Se -2.10 -1.21 -1.73", "Se -1.86 3.13 1.50", "Se -3.82 2.21 -1.66", "Hf 1.90 -5.43 0.04", "Hf 0.00 -2.28 -0.26", "Se 1.79 -3.18 1.50", "Se 0.00 -4.41 -1.66", "Hf 1.97 1.14 -0.26", "Se 3.64 0.04 1.50", "Se 2.10 -1.22 -1.74", "Hf 0.00 4.38 0.07", "Se 1.86 3.13 1.50", "Se 0.00 2.43 -1.73", "Hf 3.79 -2.19 0.07", "Se 3.79 -4.36 -1.51", "Se 3.82 2.21 -1.66", "Hf -5.66 1.07 0.04", "Se -3.64 0.04 1.50", "Se -5.67 -1.10 -1.50", "Hf -1.91 -5.43 0.04", "Hf -3.80 -2.19 0.08", "Se -1.78 -3.18 1.50", "Se -3.79 -4.36 -1.50"], "top_of_the_path": ["Ta -0.59 -0.70 -0.26", "Hf -2.27 1.55 -0.32", "Se -2.21 -0.71 -2.14", "Se -1.91 3.25 1.61", "Se -4.14 2.39 -1.76", "Hf 1.98 -5.79 0.22", "Hf 0.81 -3.04 -0.50", "Se 1.97 -3.41 1.72", "Se 0.07 -4.94 -1.94", "Hf 1.99 1.20 0.18", "Se 3.66 0.00 1.80", "Se 1.85 -0.93 -1.46", "Hf -0.06 4.39 0.07", "Se 1.80 3.30 1.70", "Se 0.03 2.05 -1.43", "Hf 3.94 -2.18 0.33", "Se 3.58 -4.25 -1.36", "Se 3.76 2.16 -1.39", "Hf -5.72 1.14 0.02", "Se -3.58 -0.02 1.30", "Se -5.82 -0.98 -1.69", "Hf -1.80 -5.44 -0.20", "Hf -3.81 -2.06 -0.45", "Se -1.47 -2.85 0.88", "Se -3.75 -4.39 -1.73"]}, "notes_on_the_results": {"doubts": ["The finer k-mesh moved r²SCAN+rVV10's barrier from 1.33 to 1.60 eV, so it probably depends on the cell's size too."]}, "run_times": ["relaxation with r²SCAN+rVV10 in our DFT code (3 atoms): 8 s on 8 vCPUs (AMD EPYC).", "starting structures, relaxed by the learned potential PET-MAD-S 1.6 (47 atoms): 27 s on 4 vCPUs (AMD EPYC).", "r²SCAN+rVV10 relaxations in our DFT code, with searches for lower electronic states, 25 runs (47 to 48 atoms): 92 to 2,167 s each on 16 vCPUs (AMD EPYC, AMD EPYC 9755, Intel Xeon).", "a search for resting places and paths, by the learned potential PET-MAD-S 1.6 (48 atoms): 671 s on 8 vCPUs (AMD EPYC).", "r²SCAN+rVV10 climbing elastic band in our DFT code, with a search for lower electronic states at its top, 3 runs (48 atoms): 606 to 2,245 s each on 16 vCPUs (AMD EPYC, Intel Xeon).", "single points in our DFT code, with searches for lower electronic states, by r²SCAN+rVV10, rev-vdW-DF2, RPBE, 5 runs (1 to 48 atoms): 84 to 1,200 s each on 16 vCPUs (AMD EPYC, Intel Xeon).", "HSE06+rVV10 single point in our DFT code, started from r²SCAN+rVV10's, with searches for lower electronic states, 3 runs (48 atoms): 773 to 3,957 s each on 16 vCPUs (AMD EPYC, Intel Xeon).", "single points in our DFT code, with searches for lower electronic states, by r²SCAN+rVV10 (47 atoms): 461 s on 16 vCPUs (Intel Xeon).", "HSE06+rVV10 single point in our DFT code, started from r²SCAN+rVV10's, with searches for lower electronic states, 2 runs (1 to 47 atoms): 16 to 49 s each on one H200.", "r²SCAN+rVV10 relaxation of the solid metal in our DFT code (1 atoms): 20 s on 8 vCPUs (AMD EPYC)."]}